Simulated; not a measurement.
{"formula": "CuInW2O8", "space_group": "C2/c", "property": "point defect", "of": {"defect": "Co on Cu's site"}, "method": {"name": "r²SCAN supercell at one k-point, searched from several starting structures in PBEsol, corrected for its size, and set against HSE06's band edges", "program": "VASP 6.6.1, with our DFT code for the band edges and the permittivity, and pydefect 0.10.1 for the correction", "known_error": "Twenty-nine levels of Ti to Cu, nearly all in tetrahedral semiconductors, were 0.2 eV from measured ones on average, but both in gaps of over 3.5 eV were 0.8 too high; formation energies were 0.5 eV off for Schottky and Frenkel pairs, nearly all in halides, and a like calculation of neutral oxygen vacancies was 0.8 eV off."}, "notes": ["Charges from +4 to 0 were calculated, in a supercell of 96 atoms whose images lie 9.9 Å apart. There, at one mean-value k-point, away from Γ, VASP relaxed 26 defect structures with PBEsol, and then, with r²SCAN, the best at each charge that the defect held. A relaxation stops, often at its first step in the second functional, once it is predicted to gain under 4 meV more in the first or 8 meV in the second, and that gain is counted. One that runs out of steps may have up to 50 meV left. The size correction (after Kumagai and Oba) uses a static permittivity of 14 to 22 by axis.", "Only the nearest neighbours are listed, so longer bonds may be left out.", "The remaining notes are on the crystal's structure and ground state.", "r²SCAN puts Cu's and Ag's filled d levels too high, so such a compound's gap is typically 0.8 to 1.5 eV too narrow, and can close."], "caution": "Some of these results are doubtful; see the notes after them.", "values": {"stable_charges": null, "transition_levels": null, "formation_energy_with_fermi_level_at_valence_band_top_eV": null, "formation_energy_with_fermi_level_in_mid_gap_eV": null}, "structure": {"cell": {"a": 9.583, "b": 11.667, "c": 4.97, "beta": 91.46}, "sites": [["Cu", "4e", 0, 0.1554, 0.25], ["In", "4e", 0, 0.6619, 0.25], ["W", "8f", 0.2412, 0.0883, 0.7474], ["O", "8f", 0.1187, 0.1877, 0.5963], ["O", "8f", 0.1292, 0.3178, 0.1024], ["O", "8f", 0.1454, 0.4474, 0.5618], ["O", "8f", 0.1419, 0.0502, 0.0563]], "relaxed_in": "r²SCAN", "starting_structure": "a measured one from the Crystallography Open Database"}, "ground_state": {"method": "r²SCAN", "program": "our DFT code", "energy_above_hull_meV_per_atom": 0, "magnetic_order": "none"}, "notes_on_the_results": {"notes": ["The band edges are HSE06's, by our DFT code, 1.7 eV apart. Aligned by the mean electrostatic potential, HSE06's valence-band top lies 0.67 eV below r²SCAN's, and its conduction-band bottom 0.21 eV above r²SCAN's, whose gap is 0.80 eV with the supercell's settings. These values leave out spin–orbit coupling, which hardly changes the ground state's gap. Unless it is said below, a deep level stays put while those edges move, so its depth changes by that edge's shift.", "The defect's levels aren't settled, since at a charge of +3 a run didn't finish or didn't settle.", "The study goes on without counting those runs of the defect, so none of the numbers below is settled. That leaves no calculated state at a charge of +3, though one there may be stable. It may lie far lower, so any formation energy below may be far too high, and any charge beyond those that were calculated is a guess. As the Fermi level rises through the gap, the defect's charge goes from +1 to 0. (+1/0) lies 1.21 eV above the valence-band top and 0.47 eV below the conduction-band bottom.", "At a charge of +1, with three unpaired electrons and 90% of the atoms' spin on one Co, it has 6 O at 2.03 to 2.17 Å, where Cu had 6 O at 2.07 to 2.39 Å. At a charge of 0, with two unpaired electrons and 86% of the atoms' spin on one Co, it has 6 O at 2.02 to 2.16 Å, where Cu had 6 O at 2.07 to 2.39 Å.", "Formation energy, not settled: 0.45 eV with the Fermi level in mid-gap (−0.39 eV at the valence-band top and 0.83 eV at the conduction-band bottom), under the conditions of growth that favour the defect most, with chemical potentials, counted from the elements at 0 K, of −0.97 eV for Co and 0.00 eV for Cu, in equilibrium with elemental Cu, solid WO₃ from the Materials Project, solid In₂WO₆ (structure by analogy) and solid CuCoO₂ from the Materials Project. Where the energy is below zero, the defect would form until it had moved the Fermi level.", "At a charge of 0 the defect can capture a hole from the valence-band top, which frees 1.21 eV. Its luminescence isn't settled, since its levels aren't, so these numbers are only for information. The atoms then move, by 1.0 amu^½ Å in mass-weighted distance, and give 0.22 eV to phonons, so the emission peaks at 0.99 eV. Of that relaxation, 0.14 eV is the correction for the cell's size, mostly for the ions' polarisation beyond it. The motion and its forces are only those within the cell. By the forces that set off that motion, the phonons' mean energy is 71 meV, and so the Huang–Rhys factor is 3.1. That makes the band 0.29 eV wide at half its height in the cold, and 0.31 eV at 300 K. The two states' parabolas cross 1.1 eV up, which is the classical barrier to capture without light. Any error in HSE06's gap passes into these energies.", "At a charge of +3 at least one starting structure didn't settle, or rearranged the whole cell, and is left out. Where Co has a partly filled d or f shell, its levels are less sure, since r²SCAN misplaces such a shell. At a charge of +2 a state with four unpaired electrons lay lowest in PBEsol, but had some of its charge in a band. So the one that was kept, with no unpaired electrons, may be an excited state, and that charge more stable than it seems. No run was made at a negative charge, since the search stops where PBEsol shows no level of the defect's own for more electrons, so such a state isn't ruled out."]}, "run_times": {"this_property": ["Our DFT code, r²SCAN single point (24 atoms, 36 k-points): 14 s on 4 vCPUs (AMD EPYC).", "Our DFT code, HSE06 single point with band energies (24 atoms, 54 k-points, bands at 4 k-points): 4.3 min on 16 vCPUs (AMD EPYC).", "Our DFT code, r²SCAN single point with band energies (24 atoms, 90 k-points, bands at 4 k-points): 10 s on 16 vCPUs (AMD EPYC).", "Our DFT code, r²SCAN DFPT Γ-point phonons, permittivity and Born charges with their ground state (24 atoms, 80 k-points, further k-points of its own for the field's response): 4.9 min on 16 vCPUs (AMD EPYC).", "pydefect, finite-size charge corrections, 23 runs: 2 to 3 s each on 4 vCPUs, summing to 47 s.", "Its runs, timed or not, include those on the perfect crystal, and any on an element, but not those behind its hull of competing phases."]}}